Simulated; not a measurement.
{"series": "Loss of Et from M(NtBu)Et3 as a radical, in the gas", "what_changes": "the central atom, M", "about": "These values are gathered from the members' own records, and the series may have further members that aren't given here. A pair of members is compared in the methods that have both. The methods disagree on it if two put it in opposite orders, each by more than any stated margin, and it's otherwise too close to tell if one is within that margin. Signs are counted likewise. A percentage is null where the mean size is within the margin. Agreement between methods doesn't show that they're right.", "quantities": [{"quantity": "the reaction's enthalpy at 298 K, in kJ/mol", "methods_and_checks": ["Single points, in Gaussian bases, on PBE0-D3(BJ) structures, with shared vibrational and spin–orbit terms. CCSD(T) is in a triple-zeta basis, with MP2's correction to quadruple zeta. A member may never have been made. The check that follows covers only the members that are marked as within it. On 30 measured transition metals' bond enthalpies (nearly all to F, Cl or methyl, and none of them to Zr or Hf), ωB97M-V is off by a mean of 18 kJ/mol (4.8%), and passes the marks that were set beforehand."], "members": [{"member": "V(NtBu)Et3", "note": "It's within the check.", "ωB97M-V": 204.7, "PBE0-D3(BJ)": 204.2, "r²SCAN-D4": 212.6, "ωB97M(2)": 239.6, "CCSD(T)": 224.0}, {"member": "Nb(NtBu)Et3", "ωB97M-V": 269.4, "PBE0-D3(BJ)": 264.4, "r²SCAN-D4": 251.0, "ωB97M(2)": 274.1, "CCSD(T)": 272.8}, {"member": "Ta(NtBu)Et3", "note": "It's within the check.", "ωB97M-V": 310.8, "PBE0-D3(BJ)": 299.9, "r²SCAN-D4": 285.9, "ωB97M(2)": 313.0, "CCSD(T)": 309.3}], "agreement": {"margin": 4.0, "all methods": {"on_each_member's_sign": {"agree": 3, "disagree": 0}, "on_each_pair's_order": {"agree": 3, "disagree": 0}}, "PBE0-D3(BJ) against ωB97M-V": {"on_each_member's_sign": {"agree": 3, "disagree": 0}, "on_each_pair's_order": {"agree": 3, "disagree": 0}, "mean_difference": -5.47, "mean_absolute_difference_as_percent_of_the_mean_size": 2.1, "mean_absolute_difference_in_changes_between_members_as_percent_of_their_mean_size": 9.8}, "r²SCAN-D4 against ωB97M-V": {"on_each_member's_sign": {"agree": 3, "disagree": 0}, "on_each_pair's_order": {"agree": 3, "disagree": 0}, "mean_difference": -11.8, "mean_absolute_difference_as_percent_of_the_mean_size": 6.5, "mean_absolute_difference_in_changes_between_members_as_percent_of_their_mean_size": 30.9}, "ωB97M(2) against ωB97M-V": {"on_each_member's_sign": {"agree": 3, "disagree": 0}, "on_each_pair's_order": {"agree": 3, "disagree": 0}, "mean_difference": 13.9, "mean_absolute_difference_as_percent_of_the_mean_size": 5.3, "mean_absolute_difference_in_changes_between_members_as_percent_of_their_mean_size": 30.8}, "CCSD(T) against ωB97M-V": {"on_each_member's_sign": {"agree": 3, "disagree": 0}, "on_each_pair's_order": {"agree": 3, "disagree": 0}, "mean_difference": 7.07, "mean_absolute_difference_as_percent_of_the_mean_size": 3.1, "mean_absolute_difference_in_changes_between_members_as_percent_of_their_mean_size": 19.6}}}, {"quantity": "the length of the bond that breaks, in Å", "methods_and_checks": ["Relaxed in PBE0-D3(BJ), in the DFT code. On 33 measured gas-phase bond lengths, PBE0-D3(BJ) is off by a mean of 0.009 Å (0.5%), and passes the marks that were set beforehand."], "members": [{"member": "V(NtBu)Et3", "PBE0-D3(BJ)": 2.019}, {"member": "Nb(NtBu)Et3", "PBE0-D3(BJ)": 2.167}, {"member": "Ta(NtBu)Et3", "PBE0-D3(BJ)": 2.157}]}]}